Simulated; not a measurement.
{"formula": "Hf2O(PO4)2", "space_group": "C2/m", "property": "surface energy and band edges", "of": {"face": "(2 0 -1)", "termination": "O, with O at 0.27 Å and P at 0.60 Å beneath it as cut"}, "method": {"name": "r²SCAN on a slab, with HSE06 for the band edges that are marked so", "program": "dft", "known_error": "In our tests on ten faces, ionisation energies were on average 0.4 eV off in HSE06 and 0.8 in r²SCAN, and up to 1.1 and 1.7 too low (MgO), and seven faces' affinities 0.3 and 0.4 eV off on average, and up to 0.9 and 1.2; the surface energy is untested."}, "notes": ["The band edges are the crystal's own, and leave out the face's states in the gap.", "The cut breaks 4.0 Hf–O (2.30 Å) and 4.0 P–O (1.56 Å) bonds per nm², for the two new faces together.", "The slab is bare and stoichiometric. A learned potential (PET-OMat) chose its cut and starting positions, from which r²SCAN relaxed it, with its middle held. A reconstruction may have been missed.", "The values leave out spin–orbit coupling.", "The remaining notes are on the crystal's structure and ground state.", "The gap in r²SCAN is typically 20 to 30% too narrow, by our tests."], "caution": "Some of these results are doubtful; see the notes after them.", "structure": {"cell": {"a": 13.692, "b": 6.59, "c": 10.075, "beta": 131.69}, "sites": [["Hf", "4i", 0.0571, 0, 0.4028], ["Hf", "4i", 0.3158, 0, 0.8649], ["P", "4i", 0.1698, 0, 0.0427], ["P", "4i", 0.4075, 0, 0.6639], ["O", "4i", 0.0327, 0, 0.8566], ["O", "4i", 0.1142, 0, 0.6565], ["O", "4i", 0.2667, 0, 0.5963], ["O", "4i", 0.2732, 0, 0.025], ["O", "4i", 0.4847, 0, 0.8668], ["O", "8j", 0.0696, 0.3108, 0.3965], ["O", "8j", 0.1849, 0.1899, 0.1422]], "relaxed_in": "r²SCAN", "starting_structure": "a calculated one from the Materials Project", "slab": {"atoms": 78, "thickness_A": 20.5, "surface_cell": {"a": 6.59, "b": 8.21, "gamma": 113.6}}}, "values": {"surface_energy_J_per_m2": 0.79, "ionisation_energy_eV": 8.31, "electron_affinity_eV": 2.74, "ionisation_energy_hse06_eV": 9.16, "electron_affinity_hse06_eV": 2.38, "gap_at_face_eV": 5.01, "filled_surface_states_above_valence_top_eV": 0.56, "tensile_surface_stress_averaged_over_directions_N_per_m": 1.6, "outer_atoms_move_out_from_slab_middle_A": {"O": -0.01}}, "ground_state": {"method": "r²SCAN", "program": "dft", "energy_above_hull_meV_per_atom": 0, "magnetic_order": "none"}, "notes_on_the_results": {"notes": ["Relaxing forms new P–O bonds of 1.67 Å in place of severed ones.", "It moves P atoms by up to 1.3 Å, so the values are of a face that has rearranged, and may no longer end as it was cut.", "The surface energy isn't converged with thickness: a thinner slab gives 0.89 J/m²."]}, "run_times": {"this_property": ["The learned potential PET-OMat, first guess at the structure, which DFT may not use (26 atoms): 13 s on 4 vCPUs (AMD EPYC).", "The learned potential PET-OMat, screening and relaxations of candidate slabs, 4 runs: from 2.9 min (at most 128 atoms, 1 face) to 20 min (at most 128 atoms, 13 faces) on 16 vCPUs (AMD EPYC), summing to 38 min.", "r²SCAN relaxation in a fixed cell, 6 runs (cell with vacuum): from 24 s (52 atoms, 9 k-points, 5 steps) to 59 s (78 atoms, 9 k-points, 10 steps) on 16 vCPUs (AMD EPYC), summing to 4.1 min.", "r²SCAN single point, 9 runs: from 10 s (26 atoms, 4×4×4 k-mesh) to 56 s (104 atoms, 8 k-points, cell with vacuum) on 16 vCPUs (AMD EPYC), summing to 4.0 min.", "r²SCAN single point, 3 runs: from 26 s (26 atoms, 40 k-points) to 35 s (52 atoms, 4 k-points, cell with vacuum) on 4 vCPUs (AMD EPYC), summing to 91 s.", "r²SCAN single point with band energies, 3 runs (cell with vacuum): from 61 s (78 atoms, 16 k-points, bands at 13 k-points) to 1.9 min (104 atoms, 8 k-points, bands at 14 k-points) on 16 vCPUs (AMD EPYC), summing to 4.2 min.", "r²SCAN single point with band energies, 2 runs (26 atoms, bands at 1 k-point): 14 s (18 k-points) and 14 s (24 k-points) on 4 vCPUs (AMD EPYC).", "HSE06 single point with band energies (26 atoms, 18 k-points, bands at 4 k-points): 32 s on 16 vCPUs (AMD EPYC).", "HSE06 single point, 3 runs (4 k-points, cell with vacuum): from 43 s (52 atoms) to 85 s (78 atoms) on 16 vCPUs (AMD EPYC), summing to 2.9 min.", "Together these used 15 vCPU-hours.", "These runs were for 3 cuts of its faces together."]}}